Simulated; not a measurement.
{"formula": "RbLiNpS3", "space_group": "Cmcm", "property": "electric field gradients and quadrupole couplings", "method": {"name": "r²SCAN+rVV10", "program": "dft", "known_error": "In our tests on 74 crystals, none a known magnet or with a U, 83 quadrupole couplings lay typically 10% from the measured ones, but small ones can be far off, and in four salts with nearly degenerate d orbitals Fe's Mössbauer splittings were mostly 1.6 to 3 times too large."}, "notes": ["The gradients are for atoms at rest. Vzz is the tensor's principal value of largest size. A coupling is the size of eQVzz/h, for the isotope's tabulated quadrupole moment Q (Stone, IAEA, INDC(NDS)-0833, 2021). A site's number counts its element's sites in the structure's order.", "Spin–orbit coupling is left out, which can move the gradients at and beside Np. In our tests it moved some heavy elements' by next to nothing, and Bi's in Bi₂Se₃ by over half.", "The remaining notes are on the crystal's structure and ground state.", "A partly filled 5f shell has several states in r²SCAN, and a calculation can end in one that is up to 0.1 eV per atom above the lowest, with another gap and another ranking of the magnetic orders.", "The ground state's moments on neptunium are the spins alone, without the orbital moments that spin–orbit coupling brings. The real moments on neptunium, and their order, may be quite different, or they may vanish.", "r²SCAN puts the filled 5f levels of neptunium too high and the empty ones too low, so the real gap may be much wider than r²SCAN's.", "r²SCAN+rVV10 can choose the wrong magnetic order, or give one to a crystal that really has none."], "caution": "Some of these results are doubtful; see the notes after them.", "structure": {"cell": {"a": 4.079, "b": 14.027, "c": 10.49}, "sites": [["Rb", "4c", 0, 0.2611, 0.25], ["Li", "4c", 0, 0.5401, 0.25], ["Np", "4a", 0, 0, 0], ["S", "4c", 0, 0.95, 0.25], ["S", "8f", 0, 0.3788, 0.5507]], "relaxed_in": "r²SCAN+rVV10", "starting_structure": "a calculated one from the Open Quantum Materials Database"}, "values": {"sites": {"Rb": {"Vzz_1e21_V_per_m2": 2.31, "asymmetry": 0.03, "isotope": "87Rb", "quadrupole_coupling_size_MHz": 7.46, "highest_NQR_line_MHz": 3.73}, "Li": {"Vzz_1e21_V_per_m2": 0.056, "asymmetry": 0.89, "Vzz_axis": "along b", "isotope": "7Li", "quadrupole_coupling_size_MHz": 0.055, "highest_NQR_line_MHz": 0.031}, "Np": {"Vzz_1e21_V_per_m2": null}, "S1": {"Vzz_1e21_V_per_m2": 1.02, "asymmetry": 0.01, "isotope": "33S", "quadrupole_coupling_size_MHz": 1.71, "highest_NQR_line_MHz": 0.855}, "S2": {"Vzz_1e21_V_per_m2": -0.63, "asymmetry": 0.72, "isotope": "33S", "quadrupole_coupling_size_MHz": 1.06, "highest_NQR_line_MHz": 0.573}}}, "ground_state": {"method": "r²SCAN+rVV10", "program": "dft", "energy_above_hull_meV_per_atom": 0, "magnetic_order": "antiferromagnetic"}, "notes_on_the_results": {"notes": ["In 10²¹ V/m², Vzz comes out as −19.7 (asymmetry 0.80) at Np. That isn't given as a value, since the f shell may be partly filled, and this calculation can't be relied on for which of its orbitals are filled.", "The gradients are those of the magnetic state, whose order, uneven filling of the orbitals or slight distortion can give a site a gradient or an asymmetry that the structure's symmetry forbids. Where it makes a site's atoms differ, the largest is given. Vzz runs from +0.83 to +1.02 at S1. An NQR line leaves out the hyperfine field of that order, which would split it.", "Where the asymmetry is near 1, Vzz's sign and axis say little."]}, "run_times": {"this_property": ["r²SCAN+rVV10 single point with electric field gradients (24 atoms, 96 k-points, spin-polarised): 11 min on 16 vCPUs (Intel Xeon)."]}}